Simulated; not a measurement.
{"film": "amorphous In–Ga–Zn oxide (In:Ga:Zn = 5:1:6)", "defect": "one H in an oxygen vacancy", "method": "Plane-wave PAW DFT in VASP 6.6.1, with the potentials In_d, Ga_d_GW, Zn, O and H, at 450 eV, in a periodic amorphous cell of about 72 metal atoms, made self-consistent at the one k-point (¼, ¼, ¼). Each run begins with a rough one in PBEsol, which in a charged cell gives a BRMIX warning, as it starts from neutral atoms. Every run is a single point at a structure that r²SCAN relaxed in our DFT code, in a cell that a learned potential had quenched. A defect's structure is a minimum from a search about one site. It needn't be the lowest there, nor its charge the stable one. The cell has one defect for about 100 O, and a uniform background cancels any charge. Its O are matched to the perfect film's by the least movement, which also names any vacant site, and a distance from the defect is from the nearest of that site and its H. r²SCAN and LAK are meta-GGAs, and HSE06 is a screened hybrid. A quadrupole coupling, as NMR sees it, is C_Q = eQV_zz/h, where V_zz is the largest principal value in size of the electric field gradient at the nucleus, with the atoms at rest and no spin. η is that tensor's asymmetry, from 0 to 1, and near 1 the sign of C_Q means little. Q is 2.85783 for ²H, −25.58 for ¹⁷O, 772 for ¹¹⁵In, 107 for ⁷¹Ga and 122 for ⁶⁷Zn, in mb (Pyykkö, Mol. Phys. 116, 1328, 2018), the last good to 8%. The cores are frozen, so their polarisation is left out. The atoms described are any H, any hydroxyl's O, the nearest metal to any H on metal and, where electrons are trapped, the nearby metal or pair of metals whose spheres gain most s electrons in r²SCAN. Beside an H, those must also match the metals that hold the electrons in our DFT code. If that leaves no O or no metal, the most changed one is added, which is that within 4 Å whose 1s level the defect moves most, up or down. In, Ga and Zn count as bonded to O within 2.65, 2.35 and 2.5 Å, and to H within 2.45, 2.2 and 2.25, and H to O within 1.3.", "film's_making": "The film is modelled by 7 cubic, periodic and stoichiometric cells of 162 atoms, with no surface and no hydrogen of their own. A learned potential cooled each from a melt, at 10 K/ps from 1,900 to 700 K, at no pressure. 1 more of this film's cells was dropped for beginning to crystallise. r²SCAN relaxed the cells to zero pressure, though a cube keeps a shear stress of about 1 GPa, and aged them: it put a vacancy (neutral, and +2) or a proton at each O, or a hydride beside each metal atom, relaxed, undid that and relaxed again, and kept any form that was over 0.04 eV lower with no O–O or metal–metal bond. A wider search can still find lower ones. A sputtered or ALD film isn't made so, and its structure may differ.", "known_errors": "Against PySCF's r²SCAN with all electrons in 11 small molecules, the gradients at In, Ga and Zn were on average 10 to 12% too small with the usual potentials, and 2 to 4% with semicore ones, which free the next s and p shells. With either they were about 4% too small at O, and 3% too large at H. In four cells of amorphous InGaZnO₄, semicore potentials raised In's by 10%, Ga's by 9% and Zn's by 4%. No value here is corrected for that. In five defects' cells with the usual potentials, a cutoff of 600 eV or four k-points moved an element's in r²SCAN by under 1% on average. No larger cell was tried, and no second code has repeated a film.", "lab_check": "Against seven measured couplings of Zn, Ga and O in crystalline oxides and hydroxides, r²SCAN's median miss was 20%, which misses our bar of 15%, LAK's 20% and HSE06's 18%. r²SCAN's were 20 to 26% too small at three Ga, 43% at the one Zn, and up to 17% too large at three O. With semicore potentials, which we tried afterwards, its median miss was 18%. We found none at In or H, or in a film.", "series": "Quadrupole couplings: single H atoms in oxygen vacancies in amorphous In–Ga–Zn oxide (In:Ga:Zn = 5:1:6)", "cell": {"name": "cell 7, site 101", "atoms_with_no_defect": "In30 Ga6 Zn36 O90", "side_Å": 12.73, "film's_density_g/cm³": 6.14}, "charge": "+1", "hydrogen_is": "H on metal", "metals_about_the_vacant_site_in_the_perfect_film": "In2Zn2", "atoms_within_4_Å_of_the_defect_or_described_below,_by_their_numbers_in_this_cell,_xyz_in_Å": "the vacant site: 0.27 -0.29 0.19; H 161: 0.00 0.00 0.00; In 27: -1.18 -0.64 1.15; In 19: 0.19 -0.80 -1.87; Zn 45: 1.04 1.91 -0.45; O 152: 1.91 0.46 -1.46; O 141: 0.82 -1.03 2.58; Zn 71: 0.86 -2.76 1.03; O 91: 0.55 -2.70 -0.98; O 126: -0.73 2.63 -0.58; Zn 49: 3.09 -0.49 -0.18; Zn 53: -2.19 1.48 -1.10; O 72: -1.20 0.65 -2.53; O 149: -1.14 -2.73 1.04; O 151: -2.90 0.29 0.35; O 103: 1.09 2.34 1.46; O 140: -1.99 -1.75 -1.57; O 153: 2.79 -2.29 0.77; In 16: 1.55 1.04 3.02; O 92: 3.28 0.40 1.61; O 76: -2.05 -0.48 2.94; Zn 43: -1.34 -3.43 -0.77; Zn 44: -0.64 3.36 1.30; Zn 57: -3.72 -1.06 -0.85; In 12: 3.11 -1.46 2.71", "about_this_form": ["The film doesn't go back once this defect is undone, so its changes include a lasting rearrangement."], "nuclei": [{"nucleus": "²H of atom 161", "is": "an H on metal", "neighbours_(and_how_many_O_each_metal_has)": "In at 1.77 Å (4 O), In at 2.05 Å (5 O), Zn at 2.22 Å (4 O); nearest O at 2.45 and 2.79 Å", "C_Q_MHz": {"r²SCAN": 0.057, "LAK": 0.059, "HSE06": 0.058}, "η": {"r²SCAN": 0.41, "LAK": 0.4, "HSE06": 0.43}}, {"nucleus": "¹⁷O of atom 152", "is": "the most changed O within 4 Å", "neighbours_(and_how_many_O_each_metal_has)": "Zn at 1.98 Å (4 O), Zn at 1.98 Å (4 O), Zn at 2.07 Å (4 O), In at 2.17 Å (5 O)", "from_the_defect_Å": 2.45, "in_the_perfect_film": "Zn at 1.96 Å (4 O), Zn at 1.98 Å (4 O), Zn at 2.03 Å (5 O), In at 2.14 Å (5 O)", "moved_from_there_Å": 0.17, "in_the_perfect_film_in_r²SCAN": {"C_Q_MHz": 2.65, "η": 0.48}, "C_Q_MHz": {"r²SCAN": 2.47, "LAK": 2.35, "HSE06": 2.55}, "η": {"r²SCAN": 0.49, "LAK": 0.48, "HSE06": 0.5}}, {"nucleus": "¹¹⁵In of atom 27", "is": "the nearest metal to an H on metal", "neighbours": "O at 1.99, 2.09, 2.12 and 2.49 Å; H at 1.77 Å; nearest metal Zn at 2.94 Å", "from_the_defect_Å": 1.77, "in_the_perfect_film": "O at 2.03, 2.03, 2.04, 2.07 and 2.52 Å; nearest metal Zn at 2.92 Å", "moved_from_there_Å": 0.51, "in_the_perfect_film_in_r²SCAN": {"C_Q_MHz": 249, "η": 0.62}, "C_Q_MHz": {"r²SCAN": -332, "LAK": -331, "HSE06": -344}, "η": {"r²SCAN": 0.88, "LAK": 0.88, "HSE06": 0.9}}], "other_atoms_within_4_Å": {"columns": "the atom (and its neighbours), its distance from the defect in Å, C_Q in MHz in the perfect film in r²SCAN, the same here in r²SCAN, LAK and HSE06, and η here in r²SCAN", "rows": ["In 19 (5 O and 1 H, was 5 O) 2.05 255 191 188 200 0.38", "Zn 45 (4 O and 1 H, was 5 O) 2.22 -14.8 18.8 19.1 19.3 0.84", "O 141 (In4Zn, was In3Zn) 2.56 2.96 1.36 1.25 1.47 0.77", "Zn 71 (5 O, was 6 O) 2.67 -21.4 -20.4 -20.7 -20.9 0.81", "O 91 (InGaZn2) 2.70 -1.64 -2.55 -2.45 -2.65 0.73", "O 126 (Zn4) 2.79 1.70 1.82 1.77 1.85 0.40", "Zn 49 (4 O) 2.85 13.7 13.3 13.6 13.6 0.90", "Zn 53 (4 O) 2.86 22.3 -19.5 -19.8 -20.4 0.94", "O 72 (InGaZn, was In2GaZn) 2.87 3.20 4.71 4.41 4.91 0.52", "O 149 (InZn3) 2.94 -1.53 -1.84 -1.74 -1.99 0.42", "O 151 (In2Zn2) 2.94 -2.48 -1.91 -1.76 -2.08 0.83", "O 103 (InZn3) 2.97 1.78 -1.82 -1.74 -1.92 0.96", "O 140 (In2Zn2) 3.08 3.25 -2.41 -2.33 -2.49 0.79", "O 153 (In2Zn2) 3.27 -2.06 -1.85 -1.75 -1.96 0.71", "In 16 (6 O) 3.38 -113 -111 -109 -117 0.90", "O 92 (In2Zn2) 3.40 2.15 2.20 2.17 2.18 0.40", "O 76 (In3Zn) 3.60 -1.57 -1.97 -1.83 -2.07 0.74", "Zn 43 (4 O) 3.65 -19.6 -20.5 -20.8 -21.4 0.79", "Zn 44 (5 O) 3.66 11.3 -12.4 -12.6 -12.8 0.79", "Zn 57 (4 O) 3.96 -11.5 -8.9 -9.1 -9.2 0.28", "In 12 (6 O) 3.97 78 -75 -75 -79 0.66"]}, "run_times": ["r²SCAN ground state, with core levels and field gradients, in VASP, 2 runs (162 atoms): 542 to 623 s each on 16 vCPUs (Intel Xeon).", "LAK ground state, with core levels and field gradients, in VASP (162 atoms): 574 s on 16 vCPUs (AMD EPYC).", "HSE06 ground state, with core levels and field gradients, in VASP (162 atoms): 2,660 s on 16 vCPUs (Intel Xeon)."]}